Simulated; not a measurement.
{"property": "hyperfine couplings of a paramagnetic defect, as ESR and ENDOR would see them", "host": "3C-SiC", "formula": "SiC", "defect": "Au on a site of Si", "symbol": "Au_Si", "charge": 1, "spin_S": "1", "method": "Every coupling is calculated by DFT, and not measured, in the plane-wave PAW program VASP 6.6.1 (a patched build), with the tensors as in Szász, Hornos, Marsman and Gali (Phys. Rev. B 88, 075202). Each is under its method's name: the screened hybrid HSE06; DD-PBE0, an unscreened hybrid with a share of 1/ε∞ = 0.153 of exact exchange (with ε∞ from r²SCAN in our DFT code); the meta-GGA r²SCAN; or the GGA PBEsol. With less exact exchange a trapped carrier tends to spread further. The cell has 216 sites, on r²SCAN's lattice from our DFT code, with the Γ point alone, a cutoff of 400 eV and the PAW files Au, C and Si_GW. The starting structure and the spin came from an earlier search over sites, shapes and spins, in r²SCAN and HSE06 in our DFT code. That state was first relaxed more tightly in HSE06 in that program. HSE06 relaxed it at that spin, aiming at forces under 0.05 eV/Å. Each method was then made self-consistent at that one structure and spin, from HSE06's orbitals. The contact term includes VASP's perturbative term for the core's polarisation at Au and C, which VASP finds with a GGA's potential in every method. It leaves out the frozen core's polarisation at Si. No quadrupole coupling is given for Au, as the field gradient there depends too much on the PAW file or on spin–orbit coupling. No zero-field splitting is given, since this method can't give one for spins on heavier atoms or on separate anions. The calculation is scalar-relativistic, with no spin–orbit coupling, and so has no g shift and no orbital term. It has no vibrations either. Nuclear spins, moments and abundances are from EasySpin's table, after Stone (IAEA INDC(NDS)-0658 and 0650).", "lab_check": "For transition-metal guests' own nuclei, the method missed its check against 28 measured couplings: HSE06's median error in a coupling's size was 39%, with 8 within 30%. DD-PBE0's was 39%, r²SCAN's 51% and PBEsol's 48%. Even the 16 d³ and d⁵ ions of V to Fe, which have little orbital moment, were all too small in size in HSE06, by 30 to 57%. The 5 d⁷ and d⁸ ions of Co, Ni and Cu, whose orbital term is left out, were all too large, by 15 to 216%. For nuclei other than transition-metal guests' own, the method passed its check against 73 measured couplings of 45 centres: HSE06's median error in a coupling's size was 7%, with 65 within 30%. DD-PBE0's was 7%, r²SCAN's 10% and PBEsol's 19%. HSE06's median error in 16 measured quadrupole couplings' sizes was 8%, and 58 of 71 centres had the point group of their source's model. Signs weren't checked, and many of the measured values were read from abstracts or from others' tables. Another 8 measured centres have no finished calculation.", "known_error": "In tests in HSE06 on a few centres, the largest coupling of the atom with the most spin changed by up to 7% in a cell twice as large (5 centres, in SiC, AlN, Si₃N₄ and HfO₂), by up to 3% with a higher cutoff and finer grids (9 centres), and by under 1% when relaxed further (10). In the first two of those tests, weaker couplings changed by up to 11% and 6%. All of those were at the Γ point. For five more centres in smaller cells of InGaZnO₄, In₂O₃ and ZnO, three of them at a mean-value point, the higher cutoff and finer grids changed none by over 4%. In narrower gaps the spin reaches further, and the errors are larger: for Se⁺ in Si, in PBEsol, 512 sites on a mesh changed the nearest Si's coupling by about 20%, and a weaker one by over a factor of two. Each PAW file was tested on a few small radicals or free ions, against all-electron X2C in PySCF in the same functional, with the coupling's operator by our own code. Each isotope below has VASP's error in a for the worst test with s-like spin, and for the worst with pure p or d spin, whose a comes from polarisation alone, where there was such a test. Those errors are percentages of the all-electron HSE06 value, and a positive one lies on the side away from zero. With p or d spin, much of r²SCAN's and PBEsol's difference from HSE06 in a is this error in the core's treatment, so b and the atoms' spins compare the functionals more fairly. The field gradients weren't tested in that way. Quadrupole couplings of B, Zn, Ga, Ge and In may be somewhat off. Searching 47 defects again, with three times the random moves, found a state that was over 0.1 eV lower at 5 of their 154 stable charges (3%), all in oxides.", "definitions": "Couplings are for H = S·A·I, with the state's whole spin S, and include the sign of the isotope's magnetic moment. The isotropic part a is the contact term. The axial part b is half of the dipolar principal value of largest size, so an axial tensor has a + 2b along its axis and a − b across it. At g = 2, 28.0 MHz splits a line by 1 mT. Vzz is the electric field gradient's principal value of largest size, and η is |Vxx − Vyy|/|Vzz|. In the methods other than HSE06, b and Vzz are from the principal values whose axes lie nearest to HSE06's. An atom's spin is the net spin, in electrons, of all the space that is nearer to it than to any other atom, so a vacancy's is shared among its neighbours. The parts by angular momentum are those within its PAW sphere, which misses much of a diffuse orbital and can take in some of a neighbour's. Places are in Å from the defect's middle. They and the axes are in the Cartesian frame of the primitive cell below. A small v is a vacancy.", "notes": ["Another state, with S = 0, was relaxed too, and in HSE06 lies 0.01 eV above this one, which is too close to tell which is the ground state.", "Spin lies in the d shell of Au. Except in high-spin d⁵ and octahedral d³, the missing orbital term can change its couplings by up to a factor of three, or even their sign.", "No mesh was run in this host to show the one k-point's error. In most centres in 4H-SiC a mesh moves some shell's coupling by over a tenth in PBEsol, so some here are probably as rough."], "structure_in_HSE06": {"in_words": "One Au lies on a 4-fold site of Si, with 4 C at 2.10 to 2.11 Å.", "atoms_as_element_x_y_z_spin": ["Au 0.00 0.00 0.00 0.36", "C -1.21 1.21 -1.21 0.03", "C -1.25 -1.20 1.20 0.35", "C 1.20 1.25 1.20 0.35", "C 1.20 -1.20 -1.25 0.35"]}, "spin_on_all_atoms_by_element": {"HSE06": {"Au": 0.36, "C": 1.48, "Si": 0.15}, "DD-PBE0": {"Au": 0.37, "C": 1.46, "Si": 0.17}, "r²SCAN": {"Au": 0.36, "C": 1.48, "Si": 0.15}, "PBEsol": {"Au": 0.35, "C": 1.41, "Si": 0.24}}, "isotopes": {"¹⁹⁷Au": {"I": "3/2", "γ/2π_MHz/T": 0.741, "Q_barn": 0.547, "natural_abundance_percent": 100.0, "tests_on_radicals": {"with pure d spin": {"all_electron_a_in_HSE06_MHz": -179, "VASP's_error_percent": {"HSE06": -9, "PBEsol": 14}}, "with s-like spin": {"all_electron_a_in_HSE06_MHz": 2786, "VASP's_error_percent": {"HSE06": 5, "r²SCAN": 8, "PBEsol": 12}}, "VASP's_error_in_b_in_HSE06_percent": 25}}, "¹³C": {"I": "1/2", "γ/2π_MHz/T": 10.708, "natural_abundance_percent": 1.07, "tests_on_radicals": {"with s-like spin": {"all_electron_a_in_HSE06_MHz": 288, "VASP's_error_percent": {"HSE06": 1, "r²SCAN": 9, "PBEsol": 5}}, "with pure p spin": {"all_electron_a_in_HSE06_MHz": 83.2, "VASP's_error_percent": {"HSE06": 5, "r²SCAN": 40, "PBEsol": 19}}, "VASP's_error_in_b_in_HSE06_percent": 3}}, "²⁹Si": {"I": "1/2", "γ/2π_MHz/T": -8.465, "natural_abundance_percent": 4.6832, "tests_on_radicals": {"with s-like spin": {"all_electron_a_in_HSE06_MHz": -416, "VASP's_error_percent": {"HSE06": 1, "r²SCAN": -5, "PBEsol": 2}}, "with pure p spin": {"all_electron_a_in_HSE06_MHz": -145, "VASP's_error_percent": {"HSE06": 3, "r²SCAN": -15, "PBEsol": 8}}, "VASP's_error_in_b_in_HSE06_percent": -1}}}, "about_the_shells": "No symmetry was imposed on the runs. The approximate point group has those of the crystal's operations that keep the nearby atoms within 0.07 Å (0.2 Å in a flexible network, if its bonds match), and the main spins and their couplings within 15%, in HSE06 or on a mesh if one was run. Spins and tensors are averaged over it, since the supercell and its k-point often have less symmetry than the defect. Where they split like nuclei by more than that, the group found is too low. A shell is the nuclei of one element that lie about as far from the defect's middle and whose principal values match within about 5% of the largest, by symmetry or by chance. Its values are their mean, and its place, neighbours and axis are those of one of them. Only the defect's own atoms, those with the most spin and the most strongly coupled are given, and none that lies nearly as close to the defect's image in the next cell. The values are for one frozen structure, whose spin can be gathered on fewer atoms than ESR finds. A real centre that hops or tunnels between like distortions shows their average, and one on another of the host's sites may differ.", "approximate_point_group": "C3v", "shells": [{"nucleus": "¹⁹⁷Au", "count": 1, "role": "the defect's own and the one with the most spin in HSE06", "place_Å": "0.00 0.00 0.00", "neighbours": "4 C at 2.10 to 2.11 Å", "spin_on_each_atom": {"HSE06": 0.365, "DD-PBE0": 0.367, "r²SCAN": 0.364, "PBEsol": 0.346}, "spin_in_its_sphere_in_HSE06": {"s": -0.014, "p": 0.175, "d": 0.186}, "isotropic_a_MHz": {"DD-PBE0": -63.0, "r²SCAN": -69.1}, "core's_part_of_a_in_HSE06_MHz": -14.4, "axial_b_MHz": {"HSE06": -12.5, "DD-PBE0": -12.0, "r²SCAN": -11.5, "PBEsol": -10.5}, "principal_values_in_HSE06_MHz": [-100, -62.8, -62.8], "axis_of_b_in_HSE06": "0.58 -0.58 0.58"}, {"nucleus": "¹³C", "count": 3, "place_Å": "1.20 1.25 1.20", "from_the_nearest_atom_with_the_most_spin_Å": 2.11, "neighbours": "3 Si at 1.86 to 1.88 Å and 1 Au at 2.11 Å", "spin_on_each_atom": {"HSE06": 0.353, "DD-PBE0": 0.335, "r²SCAN": 0.335, "PBEsol": 0.288}, "spin_in_its_sphere_in_HSE06": {"s": 0.011, "p": 0.189}, "isotropic_a_MHz": {"DD-PBE0": 14.0, "r²SCAN": 27.1}, "core's_part_of_a_in_HSE06_MHz": -19.9, "axial_b_MHz": {"HSE06": 15.6, "DD-PBE0": 14.8, "r²SCAN": 15.3, "PBEsol": 12.1}, "principal_values_in_HSE06_MHz": [47.7, 2.81, -1.16], "axis_of_b_in_HSE06": "0.54 0.64 0.54"}, {"nucleus": "¹³C", "count": 6, "place_Å": "3.28 -1.08 -3.30", "from_the_nearest_atom_with_the_most_spin_Å": 4.78, "neighbours": "4 Si at 1.88 to 1.89 Å", "spin_on_each_atom": {"HSE06": 0.037, "DD-PBE0": 0.038, "r²SCAN": 0.04, "PBEsol": 0.04}, "spin_in_its_sphere_in_HSE06": {"s": 0.003, "p": 0.022}, "isotropic_a_MHz": {"DD-PBE0": 7.15, "r²SCAN": 8.86}, "core's_part_of_a_in_HSE06_MHz": -2.14, "axial_b_MHz": {"HSE06": 2.1, "DD-PBE0": 2.13, "r²SCAN": 2.22, "PBEsol": 2.17}, "principal_values_in_HSE06_MHz": [11.6, 5.31, 5.27], "axis_of_b_in_HSE06": "0.68 -0.29 -0.67"}, {"nucleus": "²⁹Si", "count": 3, "place_Å": "2.20 -2.20 0.00", "from_the_nearest_atom_with_the_most_spin_Å": 3.11, "neighbours": "4 C at 1.88 Å", "spin_on_each_atom": {"HSE06": 0.002, "DD-PBE0": 0.003, "r²SCAN": 0.001, "PBEsol": 0.005}, "spin_in_its_sphere_in_HSE06": {"s": -0.002, "p": -0.005, "d": 0.005}, "isotropic_a_MHz": {"DD-PBE0": 7.27, "r²SCAN": 7.71}, "axial_b_MHz": {"HSE06": 0.16, "DD-PBE0": 0.15, "r²SCAN": 0.22, "PBEsol": 0.12}, "principal_values_in_HSE06_MHz": [8.57, 8.09, 8.08], "axis_of_b_in_HSE06": "0.28 -0.28 0.92"}, {"nucleus": "²⁹Si", "count": 6, "place_Å": "2.21 0.02 -2.23", "from_the_nearest_atom_with_the_most_spin_Å": 3.14, "neighbours": "4 C at 1.86 to 1.88 Å", "spin_on_each_atom": {"HSE06": 0.015, "DD-PBE0": 0.016, "r²SCAN": 0.013, "PBEsol": 0.02}, "spin_in_its_sphere_in_HSE06": {"s": -0.001, "p": -0.003, "d": 0.01}, "isotropic_a_MHz": {"DD-PBE0": 4.92}, "axial_b_MHz": {"HSE06": -0.45, "DD-PBE0": -0.47, "r²SCAN": -0.43, "PBEsol": -0.47}, "principal_values_in_HSE06_MHz": [6.68, 6.34, 5.16], "axis_of_b_in_HSE06": "0.44 0.66 -0.61"}, {"nucleus": "¹³C", "count": 3, "place_Å": "3.27 -3.27 -1.11", "from_the_nearest_atom_with_the_most_spin_Å": 4.76, "neighbours": "4 Si at 1.88 to 1.89 Å", "spin_on_each_atom": {"HSE06": 0.021, "DD-PBE0": 0.021, "r²SCAN": 0.021, "PBEsol": 0.021}, "spin_in_its_sphere_in_HSE06": {"s": 0.001, "p": 0.013}, "isotropic_a_MHz": {"DD-PBE0": 3.12, "r²SCAN": 3.95}, "core's_part_of_a_in_HSE06_MHz": -1.26, "axial_b_MHz": {"HSE06": 1.29, "DD-PBE0": 1.28, "r²SCAN": 1.3, "PBEsol": 1.25}, "principal_values_in_HSE06_MHz": [6.03, 2.17, 2.14], "axis_of_b_in_HSE06": "0.67 -0.67 -0.33"}, {"nucleus": "²⁹Si", "count": 3, "place_Å": "-2.22 -0.03 -2.22", "from_the_nearest_atom_with_the_most_spin_Å": 3.14, "neighbours": "4 C at 1.87 to 1.89 Å", "spin_on_each_atom": {"HSE06": 0.008, "DD-PBE0": 0.009, "r²SCAN": 0.008, "PBEsol": 0.011}, "spin_in_its_sphere_in_HSE06": {"s": 0.001, "p": 0.002, "d": 0.001}, "isotropic_a_MHz": {"DD-PBE0": -3.41, "r²SCAN": -3.65}, "axial_b_MHz": {"HSE06": -0.42, "DD-PBE0": -0.44, "r²SCAN": -0.44, "PBEsol": -0.47}, "principal_values_in_HSE06_MHz": [-4.41, -3.21, -3.12], "axis_of_b_in_HSE06": "0.56 0.61 0.56"}, {"nucleus": "¹³C", "count": 1, "place_Å": "-1.21 1.21 -1.21", "from_the_nearest_atom_with_the_most_spin_Å": 2.1, "neighbours": "3 Si at 1.89 Å and 1 Au at 2.10 Å", "spin_on_each_atom": {"HSE06": 0.029, "DD-PBE0": 0.038, "r²SCAN": 0.045, "PBEsol": 0.055}, "spin_in_its_sphere_in_HSE06": {"p": 0.013}, "isotropic_a_MHz": {"DD-PBE0": -1.09, "r²SCAN": 0.72}, "core's_part_of_a_in_HSE06_MHz": -1.59, "axial_b_MHz": {"HSE06": -1.56, "DD-PBE0": -1.28, "r²SCAN": -1.09, "PBEsol": -0.83}, "principal_values_in_HSE06_MHz": [-4.11, 0.58, 0.58], "axis_of_b_in_HSE06": "0.58 -0.58 0.58"}], "agreement_between_methods": {"about": "Each is against HSE06. The overlap is 1 − Σ|s − s′|/Σ(|s| + |s′|) over all atoms, and is 1 where their spins are the same. The counts and the mean are over the shells above that have a principal value of 5 MHz or more in HSE06, and the mean is of the changes' sizes, in the principal value whose axis lies nearest to that of HSE06's largest.", "DD-PBE0": {"overlap_of_the_atoms'_spins": 0.97, "shells_with_the_same_sign_of_a": "6 of 6", "same_strongest_shell": true, "mean_change_in_the_largest_principal_value_percent": 10}, "r²SCAN": {"overlap_of_the_atoms'_spins": 0.97, "shells_with_the_same_sign_of_a": "6 of 6", "same_strongest_shell": true, "mean_change_in_the_largest_principal_value_percent": 12}, "PBEsol": {"overlap_of_the_atoms'_spins": 0.89, "shells_with_the_same_sign_of_a": "6 of 6", "same_strongest_shell": true, "mean_change_in_the_largest_principal_value_percent": 31}}, "host_crystal": {"space_group": "F-43m", "primitive_cell_Å": ["2.1783 -2.1783 0.0000", "-2.1783 0.0000 -2.1783", "2.1783 2.1783 0.0000"], "supercell_matrix": [[-3, 0, 3], [-3, 0, -3], [-3, -6, -3]], "nearest_image_Å": 13.1}, "run_times": ["a rough start in PBEsol or PBEsol+U, an HSE06 relaxation, and the couplings in HSE06 and then in the three other methods, in VASP (216 atoms): 5,167 s on 16 vCPUs (Intel Xeon).", "a rough start in PBEsol or PBEsol+U and an HSE06 relaxation of the other state, in VASP (216 atoms): 27,637 s on 16 vCPUs (AMD EPYC)."]}